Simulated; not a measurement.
{"film": "amorphous ZrSiO₄", "guest": "Rb", "method": "Plane-wave PAW DFT in our DFT code, at Γ, in fixed periodic cells with one added atom of the guest. Many starts were proposed by a learned potential, and r²SCAN found every structure here, with a cutoff of 330 eV, coarse grids and a held total spin. Energies are single points at those structures, with a free spin and the program's search for lower electronic states, in r²SCAN, r²SCAN+rVV10 and PBEsol at 570 eV, and in HSE06 and DD-PBE0 at 510 eV. (The cutoffs are smooth, and the program's warnings quote their upper ends, 10% higher.) Another method may prefer another site, spin or path than r²SCAN's. DD-PBE0 is PBE0 with 1/ε∞ of exact exchange, here 0.3. A full shell with a wide gap was tested for a magnetic state only in r²SCAN. There is no spin–orbit coupling, and no thermal or zero-point term. A cell's highest filled and lowest empty Kohn–Sham levels are given where they lie at the guest, shifted for its images, which can put them outside the gap.", "cells": "The film is modelled by 6 periodic cells, with no surface, which were chosen from 8 for a low energy, a wide gap and few dangling bonds. First the learned potential PET-MAD-S 1.6 quenched them from the melt at a median rate of about 70 K/ps, with springs to keep hot anions from pairing. r²SCAN, in an earlier build of our DFT code, then aged each by keeping whichever of over 100 local disturbances lowered it, and r²SCAN+rVV10 relaxed it to zero stress. This record uses 2 of them.", "check_against_measurements": "We found no measured energy of solution or charge level to check these against. Ten ions' bonds in silica, two silicate glasses and As₂Se₃ were a mean of 3.7% from those in X-ray absorption, and mostly too long, which missed our mark of 3%. The measured ions have compensating charges nearby, which these lack, and six are in a glass of another composition.", "known_errors": "Cells scatter by a median 0.14 eV, and in 10 trials another seed's first search moved the stablest energy by a mean of 0.15 eV (each about 6% of a typical one), and at worst by 0.65 eV. In cells four times as large, 9 energies at charge +1 moved by a mean of 0.02 eV (about 1%), 16 at +2 by 0.10 eV (2%), and 10 at higher charges by 0.25 eV (5%), and at worst by 0.53 eV. About a tenth of charged sites have a potential that is centred away from the guest, and can be further off. VASP's r²SCAN, at the same structures, differed from 21 energies of solution by a mean of 0.04 eV (1.5%). A search twice as hard found a site over 0.1 eV lower for 16 of 81 charges, and ended that much higher for 3. Real films have rarer and deeper sites, and other defects, than a few small cells do, and their density may differ.", "film_alone": {"atoms_in_a_cell": {"O": 72, "Si": 18, "Zr": 18}, "density_g_per_cm3": 3.84, "r²SCAN_permittivity_at_Γ_as_a_median_of_three_cells": {"static": 10.43, "optical": 3.29}, "gap_at_Γ_eV": {"r²SCAN": 4.34, "r²SCAN+rVV10": 4.32, "PBEsol": 3.81, "HSE06": 5.51, "DD-PBE0": 6.78}}, "definitions": "An energy of solution is that of moving one atom from its own crystal (bcc Rb, relaxed in each semilocal method on a dense mesh), or from the vacuum, to the lowest site found in a cell. Any electrons go to or from the middle of that method's gap. A real contact sets another Fermi level, and each eV higher adds the charge × 1 eV, so a negative energy needn't mean that the metal dissolves. A charge is the whole cell's, and needn't be the guest's oxidation state. Its images are corrected by Kumagai and Oba's scheme. Charges from 0 to +1 were tried. A learned potential relaxed over 100 starts in a cell, in its voids and its bonds, and at each charge r²SCAN relaxed the lowest few and some others. The guest replaces no atom, so a slow reaction with the film could end lower. A charge has values only if r²SCAN leaves no loose electron, hole or spin in the film in at least half of the cells, though the film's own bonds may take up or give a pair of electrons. A level under 0 or over the gap lies in a band. Two of the film's atoms count as bonded up to 0.33 Å over their covalent radii's sum, unless both are Si, Ge, B or P and they share two or more N, O or C neighbours. A bond is listed as broken or made only if their distance also changes by over 0.5 Å, and a metal's contacts with metals, Si or Ge aren't listed.", "stablest_charge_at_mid-gap": {"r²SCAN": "+1", "r²SCAN+rVV10": "+1", "PBEsol": "+1", "HSE06": "+1", "DD-PBE0": "+1"}, "its_mean_energy_of_solution_eV": {"from_its_crystal": {"r²SCAN": -3.11, "r²SCAN+rVV10": -3.39, "PBEsol": -2.87}, "from_the_free_atom": {"r²SCAN": -3.85, "r²SCAN+rVV10": -4.21, "PBEsol": -3.71, "HSE06": -3.68, "DD-PBE0": -3.79}}, "references'_moments_μB": {"the_free_atom": 1.0}, "methods_agree_on": {"the_sign_from_its_crystal": true, "the_sign_from_the_free_atom": true}, "by_charge": {"+1": {"mean_from_its_crystal_eV": {"r²SCAN": -3.11, "r²SCAN+rVV10": -3.39, "PBEsol": -2.87}, "mean_from_the_free_atom_eV": {"r²SCAN": -3.85, "r²SCAN+rVV10": -4.21, "PBEsol": -3.71, "HSE06": -3.68, "DD-PBE0": -3.79}, "r²SCAN_lowest_sites": {"cell 1": {"from_its_crystal_eV": -2.96, "charge_correction_in_that_eV": 0.22, "film's_bonds_changed": {"broken": {"Zr–O": 1}, "made": {"Zr–O": 2}}, "neighbours_Å": "O 2.63, O 2.64, O 2.86, O 2.92, O 3.05, O 3.13, O 3.32, O 3.35, O 3.35", "guest's_Bader_charge_e": 0.88, "cell's_moment_μB": 0, "atoms_within_3.6_Å_of_the_guest_xyz": "O -1.86 1.60 0.95; O 0.90 -1.80 -1.70; O 1.68 1.14 -2.02; O 1.94 -0.39 2.15; O -0.03 1.25 2.78; O -2.89 0.22 -1.19; Si 0.72 -0.16 3.19; O 0.46 -3.27 0.32; O -0.35 -1.35 3.04; O -2.10 -2.54 0.64; Si -1.45 1.91 2.47; Si 1.59 -2.97 -0.82"}, "cell 2": {"from_its_crystal_eV": -3.26, "charge_correction_in_that_eV": 0.24, "film's_bonds_changed": "none", "neighbours_Å": "O 2.78, O 2.81, O 2.96, O 3.00, O 3.05, O 3.11, O 3.34", "guest's_Bader_charge_e": 0.9, "cell's_moment_μB": 0, "atoms_within_3.6_Å_of_the_guest_xyz": "O -1.44 0.61 -2.30; O -0.65 2.48 1.16; O 0.97 1.73 -2.20; O 1.84 -2.33 0.38; O -2.55 0.35 1.64; O 2.17 2.15 0.58; O 1.22 -1.28 2.84; Si 1.17 -2.57 1.85; Si -0.38 1.62 -3.02; O -0.32 -3.07 1.59; O -0.33 1.06 3.35"}}}}, "charges_with_no_value": {"0": "In r²SCAN an electron lies in the film, away from the guest, in most or all of the cells."}, "run_times": ["the guest's starting places, by geometry alone, 2 runs: 6 to 9 s each on 4 vCPUs (AMD EPYC 9755).", "relaxations with a learned potential, and not DFT, 8 runs (109 atoms): 5 to 15 s each on one shared H100.", "relaxations at each charge, in r²SCAN at the searches' cutoff, in our DFT code, 2 runs (109 atoms): 34 to 49 s each on one H100.", "single points in r²SCAN, then r²SCAN+rVV10, then PBEsol, with the search for lower states, in our DFT code, 4 runs (108 to 109 atoms): 109 to 201 s each on 8 vCPUs (AMD EPYC, AMD EPYC 9755).", "single points in HSE06, then DD-PBE0, with the search for lower states, in our DFT code, 2 runs (108 atoms): 16 to 18 s each on one H200.", "single points in HSE06, then DD-PBE0, with the search for lower states, in our DFT code, 2 runs (109 atoms): 18 to 33 s each on one H100.", "relaxations of the film with the guest taken out, in r²SCAN at the searches' cutoff, in our DFT code, 2 runs (108 atoms): 66 to 67 s each on 4 vCPUs (AMD EPYC 9755).", "the free atom in r²SCAN, in our DFT code (1 atoms): 24 s on 8 vCPUs (AMD EPYC).", "the free atom in r²SCAN+rVV10, in our DFT code (1 atoms): 31 s on 8 vCPUs (AMD EPYC).", "the free atom in PBEsol, in our DFT code (1 atoms): 10 s on 8 vCPUs (AMD EPYC).", "the free atom in HSE06, in our DFT code (1 atoms): 27 s on 8 vCPUs (AMD EPYC).", "the free atom in DD-PBE0, in our DFT code (1 atoms): 46 s on 8 vCPUs (AMD EPYC).", "the guest's own crystal, relaxed in r²SCAN, in our DFT code (1 atoms): 12 s on 8 vCPUs (AMD EPYC).", "the guest's own crystal, relaxed in r²SCAN+rVV10, in our DFT code (1 atoms): 15 s on 8 vCPUs (AMD EPYC).", "the guest's own crystal, relaxed in PBEsol, in our DFT code (1 atoms): 9 s on 8 vCPUs (AMD EPYC)."]}